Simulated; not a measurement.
{"formula": "SbSBr", "space_group": "Pnma", "property": "relaxed structure and ground state", "method": {"name": "LAK", "program": "VASP 6.6.1", "in_general": "The crystal is relaxed with density functional theory in VASP, a plane-wave PAW code, using LAK, a meta-GGA functional, with spin. DFT starts from a learned potential's guess (PET-MAD or PET-OMat) where that lies near the starting structure, and from the starting structure too where the guess goes far. A few collinear magnetic orders are tried wherever a moment survives, and the relaxation keeps the starting symmetry unless such an order lowers it. All this is at 0 K, for perfectly ordered crystals, without zero-point energy, spin–orbit coupling, a Hubbard U or long-range dispersion forces. VASP gives the energies, forces and stresses, and our own optimiser moves the atoms and the cell, with the stress corrected for the finite cutoff."}, "values": {"volume_Å3_per_atom": 29.17, "density_g_per_cm3": 4.43, "formation_energy_eV_per_atom": -0.484, "band_gap_eV": 2.16, "least_direct_gap_eV": 2.27, "magnetic_order": "none"}, "structure": {"cell": {"a": 8.637, "b": 4.061, "c": 9.981}, "sites": [["Sb", "4c", 0.1149, 0.25, 0.1318], ["S", "4c", 0.344, 0.25, 0.4567], ["Br", "4c", 0.0097, 0.25, 0.6779]], "relaxed_in": "LAK", "starting_structure": "a measured one from the Crystallography Open Database", "before_relaxation": {"space_group": "Pnma", "cell": {"a": 8.178, "b": 3.934, "c": 9.7}, "sites": [["Sb", "4c", 0.1231, 0.25, 0.1321], ["S", "4c", 0.337, 0.25, 0.4518], ["Br", "4c", 0.0132, 0.25, 0.6768]]}}, "measured": ["Measured at an unlisted temperature: a = 8.178 Å, b = 3.934 Å and c = 9.700 Å (Inushima, Journal of Physics and Chemistry of Solids 60, 587, 1999; COD 1521208). The relaxed volume is 12.2% larger. In the measured cell, the relaxed fractional coordinates put every atom within 0.08 Å of its measured place."], "notes_on_the_results": {"notes": ["Relaxed SbSBr: space group Pnma, 12 atoms in the primitive cell, 29.17 Å³ per atom, 4.43 g/cm³", "Neighbours: Sb has 3 S (1 at 2.50 and 2 at 2.70 Å) and 2 Br at 2.98 Å. S has 3 Sb (1 at 2.50 and 2 at 2.70 Å). Br has 2 Sb at 2.98 Å (86° apart). The shortest Sb–Sb distance is 3.87 Å.", "The strongest bonds, judged by their lengths, form chains, and the shortest contact between those is S–Br at 3.64 Å.", "Formation energy: −0.484 eV per atom, from rhombohedral Sb (space group R-3m), orthorhombic S₈ (space group Fddd) and solid Br₂ (space group Cmce).", "Magnetism: no moments survive from a start with parallel spins.", "Band gap (LAK): 2.16 eV, indirect, from a point near k = (0.04, 0.23, 0.04) to a point near k = (0.31, 0, 0.39). The least direct gap is 2.27 eV, at a point near k = (0.2, 0, 0.37). Here k is in the reciprocal axes of the conventional cell."]}, "run_times": {"this_calculation": ["VASP, LAK single point (12 atoms, 16 k-points, spin-polarised, light settings): 2.8 min on 4 vCPUs (Intel Xeon).", "The learned potential PET-OMat, finite-difference Hessian to precondition DFT's relaxation, 2 runs (12 atoms): 8 to 9 s each on 4 vCPUs (AMD EPYC).", "VASP, LAK relaxation (12 atoms, 16 k-points, 7 steps): 19 min on 4 vCPUs (AMD EPYC).", "VASP, LAK relaxation (12 atoms, 72 k-points, 3 steps): 4.0 min on 16 vCPUs (Intel Xeon).", "VASP, LAK single point with band energies (12 atoms, 36 k-points, bands at 149 k-points): 8.9 min on 16 vCPUs (AMD EPYC).", "Together these used 4.9 vCPU-hours."]}}